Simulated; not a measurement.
{"formula": "Ti3InO", "space_group": "Imma", "property": "Bader charges", "method": {"name": "r²SCAN, with Bader's analysis of the density", "program": "our DFT code", "known_error": "In our tests on over 100 crystals, our DFT code's and VASP's mean charges of an element differed by 0.01 e in the median, and by about 0.3 e at most, in perchlorates, where our DFT code's match a calculation with all the electrons."}, "notes": ["Sites are numbered by element in the order of the structure's list, and are given only where an element's atoms differ by 0.05 e or more.", "A Bader charge is not an oxidation state: in a salt it's usually smaller, and in an alloy it also counts how the atoms share the space.", "Our own script averages the atoms' charges, and gives any maximum of the density on a bond between two like atoms of a non-metal or metalloid to those atoms.", "Electrons between the atoms, as in an electride, count as an atom's unless the density has a maximum there.", "The remaining notes are on the crystal's structure and ground state.", "r²SCAN can give a metal moments that are too large, or that the real one lacks, and can choose the wrong order."], "caution": "The crystal's structure or ground state is in some doubt; see the notes after the results.", "values": {"mean_charges_e": {"Ti": 0.92, "In": -1.26, "O": -1.51}, "charges_of_unlike_sites_e": {"Ti1": 1.04, "Ti2": 0.97, "Ti3": 0.77}, "mean_basin_volumes_Å3": {"Ti": 12.8, "In": 26.8, "O": 9.8}}, "structure": {"cell": {"a": 4.026, "b": 4.236, "c": 17.56}, "sites": [["Ti", "4e", 0, 0.25, 0.0626], ["Ti", "4e", 0, 0.25, 0.3021], ["Ti", "4e", 0, 0.25, 0.8086], ["In", "4e", 0, 0.25, 0.567], ["O", "4e", 0, 0.25, 0.1818]], "relaxed_in": "r²SCAN", "starting_structure": "a calculated one from the Alexandria database"}, "ground_state": {"method": "r²SCAN", "program": "our DFT code", "energy_above_hull_meV_per_atom": 35, "magnetic_order": "antiferromagnetic"}, "notes_on_the_results": {"notes": ["The remaining notes are on the crystal's structure and ground state.", "Another structure of this formula, one from OQMD in space group Cmcm, lies 9 meV per atom below the crystal.", "In its magnetic order, a distortion strains the crystal by up to 0.5% and shifts atoms by up to 0.02 Å, which is averaged out in the structure that is given."]}, "run_times": {"this_property": ["Our DFT code, r²SCAN single point with Bader charges (20 atoms, 288 k-points, spin-polarised): 66 s on 16 vCPUs (AMD EPYC)."]}}